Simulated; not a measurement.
{"formula": "Ca2CuZn5", "space_group": "Cmcm", "property": "orbital make-up of the electronic states", "method": {"name": "r²SCAN, with Löwdin's projections of the states", "program": "our DFT code", "known_error": "In our tests on 61 crystals, our DFT code and VASP agreed within 0.05 eV on a centre and 1 point on a share nine times in ten, but another choice of orbitals often changes a share by 10 to 60% of itself, and typically moves a centre by 0.1 eV, or by 0.3 for an early metal's d and 0.7 for a metal's p."}, "notes": ["Our DFT code projects the states on free atoms' orbitals, made orthogonal by Löwdin's method, and our own script averages over energy, so counts and shares are approximate.", "A shell's centre is the mean energy of the middle 80% of its filled states, over all its element's atoms, and its marks are the means around their 10% and 90% points. Its count includes its share of the bonds, so a formally empty shell has one too.", "In our tests against measurement (in arXiv:1505.05245 and arXiv:2007.11150), r²SCAN put the d states of Zn and Cd 1.6 to 3.2 eV too high.", "Energies are from the Fermi level, and states are counted down to −12 eV, or −17 for Zn 3d. A shell may have gaps between its marks, so its centre is a mean and needn't be a level. Weight in a distant band can pull a mark far out, and the centre too.", "Densities of states are of both spins, and are converged to about 5%, except beside narrow peaks and in dips. Those at the Fermi level are averaged over about 0.1 eV, so beside a steep edge they take in its tail.", "The empty d shell of Ca is projected on for the shares, and not for the counts.", "The d shell of Ca is wide enough to take in part of the neighbours' states, so its weight at the Fermi level can be too high."], "caution": "Some of these results are doubtful; see the notes after them.", "values": {"filled_shells": {"Cu 3d": {"electrons_per_atom": 9.9, "centre_eV": -2.87, "lower_mark_eV": -3.2, "upper_mark_eV": -2.5}, "Zn 3d": {"electrons_per_atom": 10.0, "centre_eV": -7.44, "lower_mark_eV": -7.9, "upper_mark_eV": -7.0}}, "states_at_the_fermi_level_per_eV_per_atom": 0.44, "mean_states_per_eV_per_atom_in_ranges_from_the_fermi_level": {"−1.5 to 0 eV": 0.39, "−0.3 to 0 eV": 0.46, "0 to 0.3 eV": 0.46, "0 to 1.5 eV": 0.44}, "shares_at_the_fermi_level_percent": {"Ca 3d": 35, "Cu 3d": 2, "Zn 3d": 1, "the rest": 63}, "states_at_the_fermi_level_per_eV_per_atom_of_its_element": {"Ca 3d": 0.61, "Cu 3d": 0.067, "Zn 3d": 0.006}}, "structure": {"cell": {"a": 4.332, "b": 15.85, "c": 8.885}, "sites": [["Ca", "4a", 0, 0, 0], ["Ca", "4c", 0, 0.1985, 0.25], ["Cu", "4c", 0, 0.5594, 0.25], ["Zn", "4c", 0, 0.4034, 0.25], ["Zn", "8f", 0, 0.1847, 0.6095], ["Zn", "8f", 0, 0.3492, 0.5229]], "relaxed_in": "r²SCAN", "starting_structure": "a calculated one from the Alexandria database"}, "ground_state": {"method": "r²SCAN", "program": "our DFT code", "energy_above_hull_meV_per_atom": 62, "magnetic_order": "none"}, "notes_on_the_results": {"notes": ["Within 1.5 eV of the Fermi level the density of states, per eV and atom and averaged over about 0.1 eV, is highest (0.47) at +0.20 eV. Within 1.5 eV of the Fermi level it is lowest (0.31) at the lower end of that range.", "The rest of the states lies in shells that aren't named, such as most elements' outer s, or in no orbital, as between the atoms. At the Fermi level it is so large that the named shells are a poor description. Most metals' empty p shells aren't projected on, so their neighbours' counts and shares take in part of that weight."]}, "run_times": {"this_property": ["Our DFT code, r²SCAN single point with density of states, 2 runs (16 atoms, 324 k-points, 2,048-point k-mesh for the density of states): 2.2 to 2.6 min each on 16 vCPUs (Intel Xeon).", "Of these, the runs added for the analysis of the shells (methods run: r²SCAN) used 41 vCPU-minutes.", "Of these, the runs added for the analysis of the Fermi level (methods run: r²SCAN) used 35 vCPU-minutes.", "A calculation may also rest on runs that weren't added for it."]}}